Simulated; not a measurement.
{"title": "Oxidant's insertion, on hydroxylated bixbyite In₂O₃(111), with 3.4 bridging OH per nm²: first InMe₃ binds at O–H and loses Me as CH₄; and in this step O₃ enters the grafted atom's bond to Me", "sort": "oxidant's insertion", "process": "Steps of this sort occur in a co-reactant's half-cycle of atomic layer deposition. These molecules and this surface are one of many combinations that were calculated for comparison, and need not be a working process.", "equation": "O–InMe₂* + O₃ → O–InMe(OOOMe)*", "notation": "A star marks what is bound to the surface. The atoms before a grafted atom count the surface's hydrogens that its ligands have taken, and it may be bonded to more. Me is methyl.", "surface": "hydroxylated bixbyite In₂O₃(111), with 3.4 bridging OH per nm², carrying the product of O–H* + InMe₃ → O–InMe₂* + CH₄. Its In atom is bonded to one O and one OH of the face's own", "molecules": ["InMe₃, trimethylindium (TMIn)", "O₃, ozone"], "series": [{"series": "on several surfaces: first InMe₃ binds at X–H and loses Me as CH₄; and in this step O₃ enters the grafted atom's bond to Me", "what_changes": "the surface", "here": "hydroxylated bixbyite In₂O₃(111), with 3.4 bridging OH per nm²"}], "method": {"slab": "The slab was cut from the bulk crystal, with 3 trilayers, of which the lowest is held. Water was split on it, at places that were sought with the learned potential PET-MAD and ranked in r²SCAN+rVV10. Its back has the same ending, which is held too. The cell has r²SCAN+rVV10's own lattice constants. For this record DFT relaxed all but the 49 held atoms of the slab's 146 (In₄₉C₂H₁₇O₇₈), in a periodic cell of 14.32 by 14.32 Å at 120° (1.78 nm²) that is 27.5 Å high.", "dft": "Plane-wave PAW DFT in our DFT code, with a cutoff of 540 eV (around which the plane waves fade out), the Γ point alone, Gaussian smearing of 0.01 eV and a dipole correction. Each gas is one molecule in a box, at the same cutoff. Structures were converged on r²SCAN+rVV10's own forces, to 0.03 eV/Å unless a doubt says otherwise, by our optimiser, in which a learned potential only chooses the next point. Each energy is then a single point with a search for lower electronic states, magnetic ones included. The values in HSE06-D3(BJ), rev-vdW-DF2, RPBE and ωB97M-V are such single points on r²SCAN+rVV10's structures, and not those methods' own minima or saddles. RPBE has no dispersion term, so can put a state that dispersion binds, as it does a large adsorbed molecule, far too high.", "search": "Paths were searched with the potential PET-MAD (PET-MAD-S 1.6, learned from r²SCAN without spin), with D3(BJ) added. From 2 choices of reacting atoms it relaxed 224 poses with the bonds half made, tried to climb from 32 of them to saddles, and drove the bonds from 20 other starts, and found 20 paths, repeats included. A second learned potential made 136 further searches for saddles and relaxed 200 poses of the adsorbed gas. The path that is given began as the second potential's proposal. 4 of the lowest paths were then tried in DFT. Each saddle has a negative curvature in DFT, and was followed down on both sides. A lower path, or another reaction altogether, may exist. Any barrier between the gas and the path's start wasn't searched for in DFT.", "zero_point_terms": "They are harmonic, from the vibrations of 15 atoms at and around the reacting bonds, with all the others held. Each is for r²SCAN+rVV10's own states, and needn't suit a method whose value is between others."}, "known_errors": ["This sort of step hasn't been checked against measurements. Where 17 of our saddles' energies from the gas were set against experiments, mostly for small molecules on silicon and metals, r²SCAN+rVV10 was off by 0.38 eV on average (70% of their mean size), and too low in 16. On the same structures the error was 0.30 eV (55%) in rev-vdW-DF2, 0.28 eV (51%) in RPBE.", "In 97 random steps of this kind, searched with one potential, a second search with twice the tries found a path more than 0.1 eV lower, or one with no barrier, in 16, where barriers averaged 0.9 eV. Three slower ones hadn't ended, and neither search can find a mechanism that wasn't among its routes.", "On our structures, mostly of non-metals, VASP's single points repeated 133 of r²SCAN+rVV10's barriers to 0.008 eV on average (1% of their mean size), and 159 reaction energies to 0.012 eV (1%). A finer k-mesh moved such values by under 0.01 eV on average (under 1%), and by 0.17 eV at most.", "Energies are electronic ones, extrapolated to no smearing, with no zero-point, thermal or entropy terms and no spin–orbit coupling. They hold for this slab and coverage, and the slab's size wasn't varied for this case."], "doubts": ["Ozone is partly a diradical, which one determinant describes poorly, so its barriers are less sure than the others'.", "Some of these results are doubtful; see the notes after them."], "reacting_bonds": {"site_and_mechanism": "with an end oxygen going to each atom", "bonds_to_form": ["In138–O147", "C139–O149"], "bonds_to_break": ["In138–C139"]}, "outcome": "One saddle was found on the path.", "values": [{"quantity": "barrier", "definition": "The energy of the saddle less that of the path's start.", "eV": {"r²SCAN+rVV10": 0.16, "HSE06-D3(BJ)": 0.14, "rev-vdW-DF2": 0.11, "RPBE": 0.03, "ωB97M-V": 0.14}, "agreement": "The slab's 4 methods with dispersion span 0.05 eV, or 31% of r²SCAN+rVV10's value.", "zero_point_term_to_add_eV": {"r²SCAN+rVV10": 0.0}}, {"quantity": "saddle's energy from the gas", "definition": "The energy of the saddle less that of the reactants apart. It's negative where the saddle lies below the gas's level.", "eV": {"r²SCAN+rVV10": -0.91, "HSE06-D3(BJ)": -0.54, "rev-vdW-DF2": -0.48, "RPBE": -0.11, "ωB97M-V": -0.61}, "agreement": "The slab's 4 methods with dispersion agree on the sign, and span 0.43 eV, or 47% of r²SCAN+rVV10's value. RPBE, without dispersion, has the same sign as r²SCAN+rVV10.", "zero_point_term_to_add_eV": {"r²SCAN+rVV10": -0.03}}, {"quantity": "reverse barrier", "definition": "The energy of the saddle less that of intermediate 1.", "eV": {"r²SCAN+rVV10": 2.2, "HSE06-D3(BJ)": 2.48, "rev-vdW-DF2": 2.31, "RPBE": 2.1, "ωB97M-V": 2.67}, "agreement": "The slab's 4 methods with dispersion span 0.47 eV, or 21% of r²SCAN+rVV10's value.", "zero_point_term_to_add_eV": {"r²SCAN+rVV10": -0.19}}, {"quantity": "adsorption energy, with the surface already a radical", "definition": "The energy of the path's start less that of the reactants apart. In that state the surface already has unpaired spins, so the gas isn't merely adsorbed. Only places near the reacting sites were searched.", "eV": {"r²SCAN+rVV10": -1.08, "HSE06-D3(BJ)": -0.68, "rev-vdW-DF2": -0.59, "RPBE": -0.15, "ωB97M-V": -0.75}, "agreement": "The slab's 4 methods with dispersion agree on the sign, and span 0.49 eV, or 45% of r²SCAN+rVV10's value. RPBE, without dispersion, has the same sign as r²SCAN+rVV10.", "zero_point_term_to_add_eV": {"r²SCAN+rVV10": -0.03}}, {"quantity": "reaction energy", "definition": "The energy of the path's end less that of the reactants apart. It's negative where the step releases energy. The product is the minimum in which this path ends, and may not be the lowest.", "eV": {"r²SCAN+rVV10": -3.12, "HSE06-D3(BJ)": -3.02, "rev-vdW-DF2": -2.79, "RPBE": -2.21, "ωB97M-V": -3.28}, "agreement": "The slab's 4 methods with dispersion agree on the sign, and span 0.49 eV, or 16% of r²SCAN+rVV10's value. RPBE, without dispersion, has the same sign as r²SCAN+rVV10.", "zero_point_term_to_add_eV": {"r²SCAN+rVV10": 0.17}}], "rate_constants": {"about": "log₁₀ of rates in s⁻¹ over one saddle at one site, by harmonic transition-state theory. Each takes its method's energies, and r²SCAN+rVV10's quantum vibrations of the atoms that the zero-point terms cover, with those under 50 cm⁻¹ raised to that. The spread is that of the methods with dispersion. It isn't the whole error, since tunnelling, other paths, anharmonic motion and the other atoms' entropy are left out. None is given where a barrier is too low for the theory, or from a molecule that the method binds by under 3kT. They haven't been checked against measurements, and aren't rates of growth or etching.", "tables": [{"of": "From the path's start over the saddle. The molecule can desorb instead, so this doesn't rank gases by how readily they react.", "rates": [{"celsius": 100, "log10_per_second": {"r²SCAN+rVV10": 10.3, "HSE06-D3(BJ)": 10.7, "rev-vdW-DF2": 11.0, "RPBE": null, "ωB97M-V": 10.7}, "spread_in_decades": 0.7}, {"celsius": 200, "log10_per_second": {"r²SCAN+rVV10": 10.8, "HSE06-D3(BJ)": 11.1, "rev-vdW-DF2": 11.4, "RPBE": null, "ωB97M-V": 11.1}, "spread_in_decades": 0.6}, {"celsius": 300, "log10_per_second": {"r²SCAN+rVV10": 11.1, "HSE06-D3(BJ)": 11.4, "rev-vdW-DF2": 11.6, "RPBE": null, "ωB97M-V": 11.4}, "spread_in_decades": 0.5}, {"celsius": 400, "log10_per_second": {"r²SCAN+rVV10": 11.3, "HSE06-D3(BJ)": 11.5, "rev-vdW-DF2": 11.7, "RPBE": null, "ωB97M-V": 11.5}, "spread_in_decades": 0.4}]}, {"of": "Backwards from intermediate 1 over the saddle.", "rates": [{"celsius": 100, "log10_per_second": {"r²SCAN+rVV10": -13.2, "HSE06-D3(BJ)": -16.9, "rev-vdW-DF2": -14.7, "RPBE": -11.8, "ωB97M-V": -19.5}, "spread_in_decades": 6.3}, {"celsius": 200, "log10_per_second": {"r²SCAN+rVV10": -7.2, "HSE06-D3(BJ)": -10.1, "rev-vdW-DF2": -8.4, "RPBE": -6.1, "ωB97M-V": -12.2}, "spread_in_decades": 5.0}, {"celsius": 300, "log10_per_second": {"r²SCAN+rVV10": -3.3, "HSE06-D3(BJ)": -5.7, "rev-vdW-DF2": -4.2, "RPBE": -2.4, "ωB97M-V": -7.4}, "spread_in_decades": 4.1}, {"celsius": 400, "log10_per_second": {"r²SCAN+rVV10": -0.5, "HSE06-D3(BJ)": -2.5, "rev-vdW-DF2": -1.3, "RPBE": 0.3, "ωB97M-V": -4.0}, "spread_in_decades": 3.5}]}]}, "notes": ["Where two minima follow each other on the path, the saddle between them wasn't located. They can differ in conformation or in bonding.", "A separate search over sites and conformers found no product of this equation alone that lies more than 0.05 eV below this path's.", "The first search's path had its top at -0.92 eV from the reactants apart in r²SCAN+rVV10, and a saddle at which none of the step's bonds was clearly changing. So the search was repeated from another seed. That gave a path whose saddles and end reach -0.91 eV, and whose last energy, with any further reactions, is -3.12 eV. It was less sound or not clearly better, so this record gives the first. The first's last energy is -3.12 eV."], "states": {"about": "All of these are r²SCAN+rVV10's, unless a key names another method. An atom's number is its place in the cell, and a bonded neighbour is any atom within about 1.3 times the sum of the covalent radii, which at a saddle can be a mere contact. Energies count from the surface before the step, with any arriving gas far away. An imaginary wavenumber is from DFT's curvature along a direction that the optimiser's model gave, so its size is a lower limit. Atoms' moments are Hirshfeld's. A slab's gap and edges are those of the whole thin slab at its k-points, surface states and underside included, so they aren't the material's own. Where a molecule has no bound empty level, its LUMO is a state of its box. The dipole is the whole cell's, and is positive where its positive end is on top.", "in_order": [{"state": "the surface before the step", "is": "a minimum", "lengths_Å": {"In138–C139": 2.17}, "bonded_neighbours_Å": {"In138": "C143 2.14, C139 2.17, O128 2.15, O130 2.20", "C139": "H141 1.09, H140 1.09, H142 1.09, In138 2.17"}, "bader_charges_e": {"In138": 1.44, "C139": -0.38}, "gap_eV": {"r²SCAN+rVV10": 1.73, "HSE06-D3(BJ)": 2.67}, "band_edges_from_the_vacuum_eV": {"r²SCAN+rVV10": {"highest_filled": -5.96, "lowest_empty": -4.22}, "HSE06-D3(BJ)": {"highest_filled": -6.6, "lowest_empty": -3.93}}, "dipole_e_Å": -0.22}, {"state": "the arriving gas", "is": "a molecule of O₃", "bonded_neighbours_Å": {"O147": "O148 1.27", "O149": "O148 1.27"}, "bader_charges_e": {"O147": -0.1, "O149": -0.1}, "moments_muB": {"molecule": 0.0, "O147": 0.34, "O149": -0.34}, "homo_lumo_gap_eV": {"r²SCAN+rVV10": 2.37, "HSE06-D3(BJ)": 4.42}}, {"state": "the path's start", "is": "a minimum", "energy_eV": -1.08, "lengths_Å": {"In138–O147": 2.25, "C139–O149": 3.65, "In138–C139": 2.69}, "bonded_neighbours_Å": {"In138": "O128 2.10, O130 2.17, O147 2.25, O149 2.46, C143 2.15, C139 2.69", "C139": "H142 1.08, H141 1.08, H140 1.08, In138 2.69", "O147": "O148 1.37, In138 2.25", "O149": "O148 1.32, In138 2.46"}, "bader_charges_e": {"In138": 1.65, "C139": -0.15, "O147": -0.47, "O149": -0.37, "sum over the atoms from the gas": -0.76}, "moments_muB": {"cell": 0.0, "C139": 0.65, "O148": -0.39, "O149": -0.35, "O147": -0.19}, "gap_eV": {"r²SCAN+rVV10": 1.51, "HSE06-D3(BJ)": 2.64}, "dipole_e_Å": -0.19, "other_bonds_since_the_reactants": "In138–O149 formed"}, {"state": "the saddle", "is": "a saddle", "energy_eV": -0.91, "lengths_Å": {"In138–O147": 2.17, "C139–O149": 2.65, "In138–C139": 2.98}, "angles_deg": {"C139–In138–O147": 82, "In138–C139–O149": 53}, "imaginary_wavenumber_per_cm": 89, "bonded_neighbours_Å": {"In138": "O128 2.12, O130 2.16, O147 2.17, O149 2.54, C143 2.14", "C139": "H140 1.08, H142 1.08, H141 1.08", "O147": "O148 1.41, In138 2.17", "O149": "O148 1.30, In138 2.54"}, "bader_charges_e": {"In138": 1.65, "C139": -0.11, "O147": -0.56, "O149": -0.29, "sum over the atoms from the gas": -0.78}, "moments_muB": {"cell": 0.0, "C139": 0.67, "O149": -0.37, "O148": -0.36, "O147": -0.12}, "gap_eV": {"r²SCAN+rVV10": 1.74, "HSE06-D3(BJ)": 2.66}, "dipole_e_Å": -0.32}, {"state": "intermediate 1", "is": "a minimum", "energy_eV": -3.12, "lengths_Å": {"In138–O147": 2.13, "C139–O149": 1.43, "In138–C139": 3.58}, "bonded_neighbours_Å": {"In138": "O128 2.09, O147 2.13, O130 2.15, C143 2.13", "C139": "H142 1.09, H140 1.09, H141 1.09, O149 1.43", "O147": "O148 1.43, In138 2.13", "O149": "C139 1.43, O148 1.46"}, "bader_charges_e": {"In138": 1.66, "C139": 0.48, "O147": -0.63, "O149": -0.62, "sum over the atoms from the gas": -1.32}, "gap_eV": {"r²SCAN+rVV10": 1.35, "HSE06-D3(BJ)": 2.58}, "dipole_e_Å": -0.41}, {"state": "the path's end", "is": "a minimum", "energy_eV": -3.12, "lengths_Å": {"In138–O147": 2.13, "C139–O149": 1.43, "In138–C139": 3.58}, "bonded_neighbours_Å": {"In138": "O128 2.09, O147 2.13, O130 2.15, C143 2.13", "C139": "H140 1.09, H141 1.09, H142 1.09, O149 1.43", "O147": "O148 1.42, In138 2.13", "O149": "C139 1.43, O148 1.46"}, "bader_charges_e": {"In138": 1.66, "C139": 0.48, "O147": -0.63, "O149": -0.62, "sum over the atoms from the gas": -1.32}, "gap_eV": {"r²SCAN+rVV10": 1.34, "HSE06-D3(BJ)": 2.57}, "dipole_e_Å": -0.41}]}, "structures": {"about": "Positions in Å of the reacting groups and the atoms that hold them, with the vacuum along +z. The slab is periodic in its plane, so two bonded atoms may be printed a cell apart. The minima and saddles are r²SCAN+rVV10's.", "the path's start": "O128 -8.75 11.36 15.27; O130 -11.07 12.20 16.51; In138 -9.30 11.24 17.29; C139 -10.13 11.94 19.75; H140 -9.22 11.63 20.25; H141 -10.98 11.27 19.74; H142 -10.28 13.00 19.58; C143 -9.54 9.20 17.94; O147 -8.32 13.21 17.73; O148 -7.09 12.79 18.14; O149 -6.95 11.48 18.00", "the saddle": "O128 -8.76 11.36 15.28; O130 -11.15 12.20 16.48; In138 -9.38 11.28 17.30; C139 -10.79 12.21 19.75; H140 -10.42 11.80 20.68; H141 -11.53 11.65 19.18; H142 -10.64 13.26 19.55; C143 -9.56 9.25 17.96; O147 -8.30 13.15 17.57; O148 -7.85 13.09 18.90; O149 -8.18 11.95 19.43", "the path's end": "O128 -8.76 11.36 15.27; O130 -11.14 12.12 16.45; In138 -9.29 11.42 17.29; C139 -10.11 14.71 18.43; H140 -9.68 15.56 18.96; H141 -11.19 14.69 18.60; H142 -9.91 14.77 17.36; C143 -9.39 9.72 18.57; O147 -7.91 13.02 17.52; O148 -8.18 13.48 18.85; O149 -9.63 13.49 18.99"}, "notes_on_the_results": {"doubts": ["In the path's start the surface's own atoms have moments of 0.9 μB in all, where they had almost none. So an electron has already passed, or a bond has opened, and any value that counts from that state isn't from the unreacted gas.", "One of the potential's lowest adsorbed complexes reacted as DFT relaxed it, by this step or another, so there may be a way with no barrier, or a deeper well before the saddle.", "At the saddle none of the step's own bonds is clearly forming or breaking: each is either well beyond a bond's length or little changed by the unstable mode, in which O149 moves most. So it's either a very loose saddle or that of another motion on the way, such as a group's turning. Values that rest on it are this path's, and a better path may lie lower."]}, "run_times": ["search for the lowest product with the learned potential PET-MAD and D3(BJ), 2 runs (149 to 151 atoms): 734 to 789 s each on 16 vCPUs (AMD EPYC).", "first guesses at the step's saddles with the learned potential PET-MAD and D3(BJ), 3 runs (149 to 151 atoms): 457 to 500 s each on 16 vCPUs (AMD EPYC, Intel Xeon).", "relaxations with a learned potential, and not DFT, 4 runs (146 to 149 atoms): 14 to 100 s each on one shared H100.", "checks of the proposed structures with the learned potential PET-MAD and D3(BJ), 4 runs (149 to 151 atoms): 35 to 475 s each on 8 vCPUs (AMD EPYC).", "r²SCAN+rVV10 relaxation in our DFT code, with the learned potential PET-MAD choosing the steps, 18 runs (138 to 149 atoms): 46 to 2,387 s each on 16 vCPUs (AMD EPYC, Intel Xeon).", "r²SCAN+rVV10 single point in our DFT code, with a search for lower electronic states, 25 runs (138 to 149 atoms): 71 to 1,173 s each on 16 vCPUs (AMD EPYC, AMD EPYC 9755, Intel Xeon, Intel Xeon 6975P-C).", "r²SCAN+rVV10 relaxation of a molecule in our DFT code, with the learned potential PET-MAD choosing the steps, 3 runs (3 to 13 atoms): 18 to 55 s each on 8 vCPUs (AMD EPYC).", "r²SCAN+rVV10 single point of a molecule in our DFT code, with a search for lower electronic states, 3 runs (3 to 13 atoms): 23 to 55 s each on 8 vCPUs (AMD EPYC).", "search for the step's paths with the learned potential PET-MAD and D3(BJ), 2 runs (149 atoms): 4,201 to 7,962 s each on 16 vCPUs (AMD EPYC, Intel Xeon).", "searches for saddles and their ends with a learned potential, and not DFT, 6 runs (149 atoms): 20 to 430 s each on one shared H100.", "turning groups about their bonds, with no energies, 2 runs: 2 to 3 s each on 4 vCPUs (AMD EPYC).", "r²SCAN+rVV10 search for saddles and their ends in our DFT code, with the learned potential PET-MAD choosing the steps, 6 runs (149 atoms): 7,394 to 23,696 s each on 16 vCPUs (AMD EPYC, Intel Xeon).", "rev-vdW-DF2 single point of a molecule in our DFT code, with a search for lower electronic states (3 atoms): 19 s on 8 vCPUs (AMD EPYC).", "RPBE single point of a molecule in our DFT code, with a search for lower electronic states (3 atoms): 10 s on 8 vCPUs (AMD EPYC).", "HSE06-D3(BJ) single point of a molecule in our DFT code, with a search for lower electronic states (3 atoms): 12 s on 8 vCPUs (AMD EPYC).", "ωB97M-V single point of a molecule in our DFT code, with a search for lower electronic states (3 atoms): 31 s on 8 vCPUs (AMD EPYC).", "rev-vdW-DF2 single point in our DFT code, with a search for lower electronic states (146 atoms): 97 s on 16 vCPUs (AMD EPYC).", "RPBE single point in our DFT code, with a search for lower electronic states (146 atoms): 64 s on 16 vCPUs (AMD EPYC).", "HSE06-D3(BJ) single point in our DFT code, with a search for lower electronic states (146 atoms): 19 s on one H200.", "ωB97M-V single point in our DFT code, with a search for lower electronic states (146 atoms): 35 s on one H200.", "rev-vdW-DF2 single points on 4 structures in our DFT code, with a search for lower electronic states (149 atoms): 511 s on 16 vCPUs (AMD EPYC).", "RPBE single points on 4 structures in our DFT code, with a search for lower electronic states (149 atoms): 395 s on 16 vCPUs (AMD EPYC).", "HSE06-D3(BJ) single points on 4 structures in our DFT code, with a search for lower electronic states (149 atoms): 79 s on one H100.", "ωB97M-V single points on 4 structures in our DFT code, with a search for lower electronic states (149 atoms): 188 s on one H100.", "r²SCAN+rVV10 force constants by finite differences in our DFT code, 8 runs (146 to 149 atoms): 974 to 14,052 s each on 16 vCPUs (AMD EPYC, Intel Xeon).", "r²SCAN+rVV10 force constants by finite differences in our DFT code (3 atoms): 103 s on 8 vCPUs (AMD EPYC).", "rev-vdW-DF2 single points on 3 structures in our DFT code, with a search for lower electronic states (149 atoms): 809 s on 16 vCPUs (Intel Xeon 6975P-C).", "RPBE single points on 3 structures in our DFT code, with a search for lower electronic states (149 atoms): 311 s on 16 vCPUs (AMD EPYC).", "HSE06-D3(BJ) single points on 3 structures in our DFT code, with a search for lower electronic states (149 atoms): 62 s on one H100.", "ωB97M-V single points on 3 structures in our DFT code, with a search for lower electronic states (149 atoms): 159 s on one H100."]}